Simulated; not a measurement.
{"series": "X–H + H on an anion → bare X + H₂, in a cell of charge +1 (X is the site's own atom), at the dangling bond that H164 leaves in a stack of Si₃N₄ on the polar faces of Al₀.₂₅Ga₀.₇₅N, and in stacks of the same bonding, by the channel's share of Al", "what_changes": "the channel's share of Al", "about": "These values are gathered from the members' own records, and the series may have further members that aren't given here. A pair of members is compared in the methods that have both. The methods disagree on it if two put it in opposite orders, each by more than any stated margin, and it's otherwise too close to tell if one is within that margin. Signs are counted likewise. A percentage is null where the mean size is within the margin. Agreement between methods doesn't show that they're right.", "quantities": [{"quantity": "the barrier from the start, in eV", "methods_and_checks": [{"for": ["0%: a dangling bond on N, backed by three Ga, with GaN"], "about": "Plane-wave PAW DFT, with waves that fade out about a cutoff of 510 eV and end at 561, the one k-point (¼, ¼, ¼) and 0.01 eV of Gaussian smearing. A learned potential proposed each route, and r²SCAN and HSE06 each relaxed its ends and its elastic band, unless a member's note says otherwise. The other hybrids are single points on HSE06's path, and the other functionals on r²SCAN's. Each member has its own lowest route, so the partner atoms can differ, as well as what the series changes. A route has a start and an end. Each is this route's own local minimum, with the reactants or the products side by side, and their lowest form can lie well under it. A site alone was relaxed once from the clean stack's structure, with no search for lower forms. Against 10 measured activation energies of H₂'s reaction with dangling bonds and of the H's loss, with zero-point terms, HSE06 was 0.35 eV off on average (16% of their size). That missed our marks, but beat predicting no change between like cases. The others' mean misses were: HISS 0.36 eV (17%), r²SCAN 0.39 eV (18%). At the Si and Ge of a channel, its barriers counted from H₂ in the gas were on average 0.33 eV too low (21%), and its energies to free an H atom 0.48 eV too high (18%). Some of the measured barriers count from H₂ dissolved in the oxide, which could move that first error by 0.1 eV (6%) either way. Those are all in Si, SiGe, SiC or SiO₂, and no other material's, passivant's or step's energy was checked. For Si₃N₄ on the polar faces of GaN, the HSE06 barrier for holes from amorphous Si₃N₄ into GaN, at its (0001) face, is 0.10 eV (23%) over the median of 4 laboratories' measurements, which span 1.6 eV. For Si₃N₄ on the polar faces of GaN, the HSE06 barrier for holes from GaN into amorphous Si₃N₄, at its (000-1) face, is 0.51 eV (11% of the latter layer's calculated gap) under the median of 2 laboratories' measurements. At the nitride's K centre (a dangling bond on Si with three N behind it), HSE06 had the neutral's spin on that Si, as measured, at 6 of 6 sites, and the measured negative U at 2 of 6 sites (with no value at 1). The mean of its two levels was 1.22 eV too low (27% of the gap). This is no independent check. "}, {"for": ["25%: a dangling bond on N, backed by two Ga and one Al, with Al₀.₂₅Ga₀.₇₅N"], "about": "Plane-wave PAW DFT, with waves that fade out about a cutoff of 510 eV and end at 561, the one k-point (¼, ¼, ¼) and 0.01 eV of Gaussian smearing. A learned potential proposed each route, and r²SCAN and HSE06 each relaxed its ends and its elastic band, unless a member's note says otherwise. The other hybrids are single points on HSE06's path, and the other functionals on r²SCAN's. Each member has its own lowest route, so the partner atoms can differ, as well as what the series changes. A route has a start and an end. Each is this route's own local minimum, with the reactants or the products side by side, and their lowest form can lie well under it. A site alone was relaxed once from the clean stack's structure, with no search for lower forms. Against 10 measured activation energies of H₂'s reaction with dangling bonds and of the H's loss, with zero-point terms, HSE06 was 0.35 eV off on average (16% of their size). That missed our marks, but beat predicting no change between like cases. The others' mean misses were: HISS 0.36 eV (17%), r²SCAN 0.39 eV (18%). At the Si and Ge of a channel, its barriers counted from H₂ in the gas were on average 0.33 eV too low (21%), and its energies to free an H atom 0.48 eV too high (18%). Some of the measured barriers count from H₂ dissolved in the oxide, which could move that first error by 0.1 eV (6%) either way. Those are all in Si, SiGe, SiC or SiO₂, and no other material's, passivant's or step's energy was checked. For Si₃N₄ on the polar faces of Al₀.₂₅Ga₀.₇₅N, the HSE06 barrier for holes from Al₀.₂₅Ga₀.₇₅N into amorphous Si₃N₄, at its (0001) face, is 0.83 eV (19% of the latter layer's calculated gap) under one laboratory's measurement. For Si₃N₄ on the polar faces of Al₀.₂₅Ga₀.₇₅N, the HSE06 barrier for electrons from Al₀.₂₅Ga₀.₇₅N into amorphous Si₃N₄, at its (0001) face, is 0.70 eV (94%) over one laboratory's measurement. At the nitride's K centre (a dangling bond on Si with three N behind it), HSE06 had the neutral's spin on that Si, as measured, at 6 of 6 sites, and the measured negative U at 2 of 6 sites (with no value at 1). The mean of its two levels was 1.22 eV too low (27% of the gap). This is no independent check. "}], "members": [{"member": "0%: a dangling bond on N, backed by three Ga, with GaN", "note": "In HSE06 the end lies under 0.03 eV below the top, and so is hardly a minimum. In HSE06 the path from the end has to climb at least 0.95 eV out of a well past the top, which is more than its barrier. So no rate is given that way. In HSE06 the path passes a well of at least 0.95 eV, so it is more than one step, and only one of its tops was climbed. In r²SCAN the path from the end has to climb at least 1.75 eV out of a well past the top, which is more than its barrier. So no rate is given that way. In r²SCAN the path passes a well of at least 1.75 eV, so it is more than one step, and only one of its tops was climbed.", "HSE06": 5.99, "HISS": 6.08}, {"member": "25%: a dangling bond on N, backed by two Ga and one Al, with Al₀.₂₅Ga₀.₇₅N", "note": "In HSE06 and r²SCAN the program warned that an end may lie above its minimum, which would make the barrier from it too low. In HSE06 the path from the end has to climb at least 0.56 eV out of a well past the top, which is more than its barrier. So no rate is given that way. In HSE06 the path passes a well of at least 0.56 eV, so it is more than one step, and only one of its tops was climbed. In HSE06 and r²SCAN the path dips at least 0.08 eV under its start on that side of the top, so the barrier from that dip is higher. In r²SCAN the path from the end has to climb at least 0.60 eV out of a well past the top, which is more than its barrier. So no rate is given that way. In r²SCAN the path passes a well of at least 0.60 eV, so it is more than one step, and only one of its tops was climbed.", "HSE06": 5.98, "HISS": 6.14, "r²SCAN": 5.42}], "agreement": {"margin": 0.05, "all methods": {"on_each_member's_sign": {"agree": 2, "disagree": 0}, "on_each_pair's_order": {"agree": 0, "disagree": 0, "too_close_to_tell": 1}}, "HISS against HSE06": {"on_each_member's_sign": {"agree": 2, "disagree": 0}, "on_each_pair's_order": {"agree": 0, "disagree": 0, "too_close_to_tell": 1}, "mean_difference": 0.125, "mean_absolute_difference_as_percent_of_the_mean_size": 2.1, "mean_absolute_difference_in_changes_between_members_as_percent_of_their_mean_size": null}}}]}